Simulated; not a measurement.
{"formula": "CsGeBr3", "space_group": "R3m", "property": "relaxed structure and formation energy", "method": {"name": "r²SCAN+rVV10", "program": "dft", "known_error": "On compounds with a large volume per atom in our tests, it missed measured formation enthalpies by 0.06 eV per atom and volumes by 1.7% on average. Its competing phases and elements may have used any of our builds. Put on one zero, their energies agreed within 0.13 meV per atom in nine of ten, but about one magnetic run in fifty ended in another state."}, "notes": ["A learned potential took the relaxation's first steps, and DFT finished it. No distortion of lower symmetry was looked for, except any that an order of spins or orbitals brings, so the crystal may be unstable against one.", "The hull is built from a list of measured and predicted phases of these elements, in the same method. Most of those were relaxed by a learned potential and then loosely by DFT, which in a few left the potential's cell as it was.", "The formation energy is relative to bcc Cs, diamond Ge and solid Br₂.", "The gap of a halide in r²SCAN+rVV10 is typically 25 to 35% too narrow, by our tests."], "values": {"formation_energy_eV_per_atom": -1.241, "energy_above_hull_meV_per_atom": 0, "cohesive_energy_eV_per_atom": 3.1, "band_gap_eV": 1.2, "gap_is_direct": true, "least_direct_gap_eV": 1.2, "density_g_per_cm3": 4.24, "volume_Å3_per_atom": 34.84, "magnetic_order": "none", "dimensions_of_bonding": 3, "is_polar": true, "nearest_neighbours_Å": {"Ge–Br": 2.55, "Cs–Br": 3.92}, "neighbours": {"Cs": "12 Br (6 at 3.92, 3 at 3.96 and 3 at 4.01 Å) [CsBr₁₂ cuboctahedron]", "Ge": "6 Br (3 at 2.55 and 3 at 3.05 Å)", "Br": "2 Ge at 2.55 and 3.05 Å (171° apart) and 4 Cs (2 at 3.92, 1 at 3.96 and 1 at 4.01 Å)"}, "lowest_mixture_of_other_formulas": [{"formula": "Cs4Ge3Br10", "space_group": "I4/mmm", "share_of_atoms": 0.85, "formation_energy_eV_per_atom": -1.327, "structure_is_from": "Alexandria"}, {"formula": "GeBr2", "space_group": "P2_1/c", "share_of_atoms": 0.15, "formation_energy_eV_per_atom": -0.563, "structure_is_from": "the Materials Project"}], "energy_above_that_mixture_meV_per_atom": -28}, "structure": {"cell": {"a": 7.827, "c": 9.849}, "sites": [["Cs", "3a", 0, 0, 0], ["Ge", "3a", 0, 0, 0.4767], ["Br", "9b", 0.1606, 0.8394, 0.3423]], "relaxed_in": "r²SCAN+rVV10", "before_relaxation": {"source": "a calculated one from the Materials Project", "space_group": "R3m", "cell": {"a": 7.939, "c": 10.005}, "sites": [["Cs", "3a", 0, 0, 0], ["Ge", "3a", 0, 0, 0.4758], ["Br", "9b", 0.1589, 0.8411, 0.3452]]}}, "notes_on_the_results": {"notes": ["Through its 6 Br, Ge shares corners with 6 Ge (Ge–Br–Ge 171°). That count leaves out Cs.", "Another structure of this formula, one built by analogy with a form of RbGeBr₃, in space group Pna2_1, lies 4 meV per atom above the crystal, which counts as a tie, and its volume is about 3% larger.", "The relaxed crystal is itself among the listed phases, one from the Materials Project, and the Materials Project or the COD lists a sample in its space group.", "No moments survive from a start with parallel spins.", "The band gap is direct, at the zone-boundary point k = (0, 0, 1.5). Here k is in the reciprocal axes of the conventional cell."]}, "run_times": {"relaxation_and_ground_state": ["r²SCAN+rVV10 single point, 2 runs (5 atoms): 8 s (54 k-points, spin-polarised) and 8 s (256 k-points) on 4 vCPUs (AMD EPYC).", "r²SCAN+rVV10 relaxation (5 atoms, 54 k-points, 8 steps): 13 s on 4 vCPUs (AMD EPYC).", "r²SCAN+rVV10 single point with band energies, 2 runs (5 atoms, 54 k-points): 4 s (bands at 17 k-points) and 11 s (bands at 69 k-points) on 4 vCPUs (AMD EPYC).", "Together these used 2.9 vCPU-minutes."]}}